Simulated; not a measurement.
{"formula": "HoCr2Al20", "space_group": "Fd-3m", "property": "magnetic ground state among collinear orders", "method": {"name": "r²SCAN", "program": "our DFT code", "known_error": "On metals of V to Ni other than oxides and halides in our tests, it told rightly whether a magnet has a net moment or is an antiferromagnet in 82 of 96, made strong magnets' net moments 14% too large on average, and gave moments to 13 of 22 that have no magnetic order. Its competing phases and elements may have used one too. Put on one zero, their energies agreed within 0.13 meV per atom in nine of ten, but about one magnetic run in fifty ended in another state."}, "notes": ["The moments are spins alone, and a site's is that within a sphere whose radius is about 0.4 of its atom's shortest bond.", "A label such as Al2 counts that element's sites, in the structure's order.", "The polarisation is averaged over about 0.1 eV.", "Moments that are too large can reverse the polarisation's sign, as they do in iron.", "Ho is calculated as trivalent, with its 4f electrons held in the core, so their moment and levels are left out. Its PAW file is pslibrary's, regenerated with an added f projector that was set by agreement with VASP.", "r²SCAN puts the magnetic metals Cr, Fe and Co too low in energy beside many of their compounds, so one that has been made can seem unstable, most of all where that element is among its competing phases.", "In our tests r²SCAN made most magnetic metals' net moments too large, a few by over half. A weak moment can be several times too large, and even a large one may not be real."], "caution": "Some of these results are doubtful; see the notes after them.", "structure": {"origin_choice": 2, "cell": {"a": 14.336}, "sites": [["Ho", "8a", 0.125, 0.125, 0.125], ["Cr", "16d", 0.5, 0.5, 0.5], ["Al", "16c", 0, 0, 0], ["Al", "48f", 0.4883, 0.125, 0.125], ["Al", "96g", 0.0585, 0.0585, 0.3261]], "relaxed_in": "r²SCAN", "starting_structure": "a calculated one from the Open Quantum Materials Database"}, "values": {"magnetic_order_without_4f_moments": "ferromagnetic", "kind_of_order_is_decided_in_this_method": true, "net_moment_without_4f_moments_μB_per_formula_unit": 3.16, "magnetisation_without_4f_moments_T": 0.1, "site_moments_without_4f_moments_μB": {"Ho": 0.04, "Cr": 1.73, "Al2": -0.03}, "spin_polarisation_at_fermi_level_percent_without_4f_moments": 2, "list_of_orders": [{"order": "parallel spins", "energy_meV_per_magnetic_atom": 0}, {"order": "spins opposed in 1/4 of the Cr–Cr pairs at 5.07 Å", "energy_meV_per_magnetic_atom": 43}, {"order": "spins opposed in 1/3 of the Cr–Cr pairs at 5.07 Å", "energy_meV_per_magnetic_atom": 49}, {"order": "spins opposed in 2/3 of the Cr–Cr pairs at 5.07 Å", "energy_meV_per_magnetic_atom": 93}]}, "ground_state": {"method": "r²SCAN", "program": "our DFT code", "energy_above_hull_meV_per_atom": 9}, "notes_on_the_results": {"notes": ["By their coarse meshes of k-points, the list's energies can be several meV off.", "This is the lowest state found from eight collinear starts. The list's distances and energies, per Cr, are from rougher runs with fewer k-points, on the structure relaxed from parallel spins. With the two compared states relaxed and with the full k-points, the best other state lies 42 meV per Cr higher. The list leaves out the state without moments, which lies at +168."]}}